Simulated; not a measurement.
{"formula": "Sb", "space_group": "R-3m", "property": "Seebeck coefficient against doping and temperature", "of": {"carriers": "electrons"}, "method": {"name": "Boltzmann equation at a constant relaxation time, on r²SCAN's bands with spin–orbit coupling and without rVV10", "program": "The DFT code and BoltzTraP2 26.3.1", "known_error": "In our tests on six undoped semimetals at 300 K, it had the wrong sign in four, and missed the measured coefficients by 9 to 177 μV/K. Our only test on a doped crystal whose bands overlap by over 0.1 eV in r²SCAN was Cu₃SbSe₄, which is really a semiconductor, and there it missed measured coefficients by up to 340 μV/K."}, "notes": ["BoltzTraP2 interpolated the bands from 608 k-points that symmetry leaves distinct, and misses further points near the edges by about 47 meV.", "Each mass is that of one parabolic band with as many electrons and the same conductivity or Seebeck coefficient. Those are of the electrons alone, and count the undoped crystal's own among them.", "The values without an axis are for grains of all orientations side by side.", "While one sign of carrier conducts, the coefficient depends on how the relaxation time changes with energy, and not on its length. The second set of values has scattering in proportion to the density of states, which in doped crystals missed measurements by more, nearly always falling short, and sometimes had the wrong sign. Among undoped semimetals it had the measured sign in CoSi, NbP, NbAs and TaAs, but on r²SCAN's bands not in Fe₂VAl.", "Doping only moves the Fermi level in the static crystal's bands, which is crude at 10²¹ per cm³. Phonon drag and polarons are left out, and whether the crystal can be so doped or so heated isn't calculated."], "caution": "Some of these results are doubtful; see the notes after them.", "values": {"seebeck_coefficient_microvolt_per_K": null}, "structure": {"cell": {"a": 4.328, "c": 11.342}, "sites": [["Sb", "6c", 0, 0, 0.2333]], "relaxed_in": "r²SCAN+rVV10", "starting_structure": "a measured one from the Crystallography Open Database"}, "ground_state": {"method": "r²SCAN+rVV10", "program": "dft", "energy_above_hull_meV_per_atom": 0, "magnetic_order": "none"}, "notes_on_the_results": {"notes": ["The interpolation misses further points near the edges by about 47 meV, which is more than our check allows. So the figures are only a guide, and aren't counted as this crystal's values.", "The undoped crystal's own electrons and holes change the coefficient by 10 μV/K or more up to 10²⁰ per cm³ at 300 K, up to 10²⁰ at 600 K and up to 10²¹ at 900 K, and the second set's often at heavier doping and lower temperature too. Those values, of which some even have their sign reversed, hang on the overlap, and on giving electrons and holes the same relaxation time. r²SCAN can close a real gap.", "The bands have an overlap of 0.27 eV, against an overlap of 0.33 eV without spin–orbit coupling. A narrow gap or an overlap can change much with the method, and these results with it.", "Within 0.3 eV of their bottom, the conduction bands have minima at the zone-boundary point k = (0.5, 0, 0.5) (3 valleys) and at the zone-boundary point k = (0, 0, 1.5) (one valley, 0.11 eV higher). Here k is in the reciprocal axes of the conventional cell. Valleys with a barrier of under 15 meV between them count as one.", "If the real crystal has a gap, even HSE06 may leave it too narrow or closed, since the structure was relaxed without one, which can move the bonds that set it.", "The undoped values hang on the overlap, and the coefficient above all on the assumption that electrons and holes have the same relaxation time. At 600 and 900 K the two sets disagree even in its sign, so the bands alone don't settle it.", "The highest power factor is sought among the dopings of 10¹⁷ to 10²¹ per cm³ that give the coefficient the carriers' own sign, and leave the Fermi level within 0.5 eV of the overlap. At 300, 600 and 900 K it is still rising at one of those limits. At 300 K its coefficient is under 100 μV/K in size, so the carriers' own conduction of heat would leave a poor thermoelectric."]}, "run_times": {"this_property": ["r²SCAN single point, 3 runs (2 atoms): from 1 s (162 k-points) to 8 s (15×15×15 k-mesh) on 4 vCPUs (AMD EPYC), summing to 11 s.", "r²SCAN single point with band energies, 4 runs (2 atoms, 9×9×9 k-mesh): from 3 s (bands at 46 k-points) to 19 s (bands at 1,315 k-points) on 4 vCPUs (AMD EPYC), summing to 32 s.", "r²SCAN+SOC single point with band energies (2 atoms, 1,024 k-points, bands at 85 k-points): 34 s on 4 vCPUs (Intel Xeon).", "r²SCAN+SOC single point with band energies, 2 runs (2 atoms, 1,024 k-points): 19 s (bands at 272 k-points) and 24 s (bands at 283 k-points) on 16 vCPUs (AMD EPYC).", "BoltzTraP2, band interpolation and Boltzmann transport (2 atoms, 5 bands, 608 irreducible k-points): 9 s on 4 vCPUs (AMD EPYC).", "BoltzTraP2, band interpolation and search for valleys (2 atoms, 5 bands, 608 irreducible k-points): 7 s on 4 vCPUs (AMD EPYC).", "Together these used 18 vCPU-minutes."]}}